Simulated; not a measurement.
{"step": "CH3NCH* → CH3N* + CH*", "face": "hexagonal MoSi₂(10-11)", "about": "Part of a network of reactions for the thermal atomic layer deposition of MoSi2 on itself. The slab was cut from the crystal at rev-vdW-DF2's lattice (a = 4.612, c = 6.600 Å), and is 6.8 Å thick, with its lowest 45% of atoms held and Si outermost. In rev-vdW-DF2 it had the lowest surface energy, by only 0.7%, of 24 endings of 6 low-index faces that aren't polar, each in its smallest cell, at chemical potentials midway between those of the film's equilibria with its two neighbouring solids. In rev-vdW-DF2's tests of this slab with Cl, CO and an adatom, a finer k-mesh than the energies' moved an energy of adsorption by up to 0.02 eV (1.5%), a wider cell (where the site was the same) by 0.02 eV (1.3%), and more held layers by 0.03 eV (2.0%), where the percentages are of those energies' mean size. The solid MoSi2 of a cycle's reactions is the usual form, against which this one's static energy is +0.028 eV an atom in rev-vdW-DF2. The film is taken to be this form of the crystal, though it may grow in another, or be amorphous.", "method": "Plane-wave PAW DFT in our DFT code. rev-vdW-DF2 made the structures and vibrations, from starts that learned potentials proposed, and r²SCAN+rVV10, optB88-vdW and RPBE are single points on those structures. optB88-vdW is close kin to rev-vdW-DF2, so their agreement shows little, and RPBE has no dispersion, so it binds large fragments too weakly. A star marks what is adsorbed. Each fragment is alone in its cell on a clean face, where a film that grows is crowded and rough. Energies are electronic, with no zero-point energy unless they say so. The slab is Mo18Si42, with its lowest 27 atoms held, in a cell of 1.07 nm² by 22.5 Å, with a dipole correction. Its k-mesh is 2×2 shifted for structures and 3×3 for energies, which are extrapolated from a Gaussian smearing of 0.2 eV. Each energy had a search for lower electronic states. rev-vdW-DF2's also tested for a magnet, and the other methods have spin only where it found one. Wavenumbers are with the slab held still, so by the reduced mass the stretch of a bond to one of its atoms is too low, by up to about half where that atom is much the lighter. Reactants and products are each at their lowest found, and apart, from runs that aren't among those timed here. Atoms count as bonded within 1.22 times the sum of their covalent radii plus 0.1 Å, and hollows of different stacking aren't told apart.", "search": "The learned potential PET-MAD began 18 scans and 40 guesses with the bonds half made, and refined the lowest, which it also tried at 24 other places. Another learned potential climbed from 32 copies of the lowest tops. DFT tried 3 of the lowest paths, and a lower one may exist. Moves between sites and conformers are taken to be faster than the step. One calculator jumped between all these structures, which is the likely cause of any warning on its trajectory's energy.", "known_errors": ["Against 15 barriers of small molecules on Ru, Rh, Ir and NiAl, derived from measurements (three are those of functionals that match molecular beams, one of them RPBE), the mean absolute error was 0.41 eV (46% of the mean size) in rev-vdW-DF2, 0.50 (55%) in r²SCAN+rVV10, 0.35 (39%) in optB88-vdW and 0.16 (18%) in RPBE. On average rev-vdW-DF2 put the 7 from the gas 0.56 eV (77%) too low, the 5 splittings on the surface 0.29 eV (31%) too low and the 3 recombinations 0.28 eV (22%) too high. In rev-vdW-DF2, 29 differences between them of over 0.2 eV (0.87 on average) were 58% off, and 86% had the right sign. So rev-vdW-DF2 missed our pass mark (0.2 eV and 25%, with differences under 50% off and 85% right in sign). RPBE met it. Trends between faces are barely tested. No measured case had a halogen, a precursor or a large ligand, or was on Mo or a silicide.", "A random 162 steps were searched again on PET-MAD alone, about three times as hard and from another seed. In rev-vdW-DF2 its top was over 0.1 eV lower (about 14% of a typical barrier) in 24, and that much higher in 11. Only 10 of the lower ones were converged saddles that lead to the products, and those were at most 0.5 eV lower.", "As a test of the program alone, VASP made r²SCAN+rVV10 single points on the same structures for 1099 steps of smaller fragments without spin. Its barriers differed from our DFT code's by a mean 0.004 eV (0.6% of their mean size), and by at most 0.03."], "outcome": "The top is a saddle that was converged on DFT's forces, with a negative curvature along its mode. DFT relaxations from its two sides gave the structures before and after it. Those could stop at 0.05 eV/Å, so either may be a shelf and no true minimum.", "top_above_the_reactants_eV": {"rev-vdW-DF2": 1.13, "r²SCAN+rVV10": 1.19, "optB88-vdW": 1.08, "RPBE": 1.19, "range": "0.11 eV, 10% of their mean size (0.11 eV without RPBE)"}, "reaction_energy_eV": {"rev-vdW-DF2": -0.29, "r²SCAN+rVV10": -0.42, "optB88-vdW": -0.3, "RPBE": -0.37, "range": "0.13 eV, 38% of their mean size (0.13 eV without RPBE)", "signs": "agree"}, "rates": {"about": "By transition-state theory, at kT/h over the highest in free energy of the top and the two sides, with no tunnelling, diffusion or count of equivalent paths. Where two fragments meet, a constant is per site, and is to be multiplied by both coverages. The adsorbate's atoms vibrate harmonically on a rigid slab, with imaginary modes and those under 50 cm⁻¹ raised to that, which understates the entropy of what is loosely bound.", "°C": [200, 300, 400], "forward": {"rev-vdW-DF2_zero_point_change_to_the_top_eV": -0.09, "rev-vdW-DF2_prefactor_over_the_top_at_300_°C_per_s": "1.2e+13", "log10_rate_constant_per_s": {"rev-vdW-DF2": [1.9, 3.9, 5.3], "r²SCAN+rVV10": [1.3, 3.4, 4.9], "optB88-vdW": [2.5, 4.4, 5.7], "RPBE": [1.4, 3.5, 5.0], "range": [1.2, 1.0, 0.8], "range_without_RPBE": [1.2, 1.0, 0.8]}}, "backward": {"rev-vdW-DF2_zero_point_change_to_the_top_eV": -0.04, "rev-vdW-DF2_prefactor_over_the_top_at_300_°C_per_s": "6.2e+12", "log10_rate_constant_per_s": {"rev-vdW-DF2": [-2.0, 0.6, 2.4], "r²SCAN+rVV10": [-4.0, -1.0, 1.0], "optB88-vdW": [-1.5, 1.0, 2.8], "RPBE": [-3.4, -0.6, 1.4], "range": [2.5, 2.0, 1.8], "range_without_RPBE": [2.5, 2.0, 1.8]}}}, "in_rev-vdW-DF2": {"apart": {"CH3NCH*": "C to 1 Mo and 1 Si; N to 1 Mo and 1 Si", "CH3N*": "N to 1 Mo and 2 Si", "CH*": "C to 1 Mo and 3 Si"}, "along_the_path": {"before": {"eV_against_the_top_on_the_structures_mesh": -0.99, "parting_C1–N3_Å": 1.49, "bonded": "C to 1 Mo and 1 Si; N to 1 Mo and 1 Si"}, "top": {"eV_against_the_top_on_the_structures_mesh": 0.0, "parting_C1–N3_Å": 2.38, "bonded": "C to 1 Mo and 1 Si; N to 1 Mo and 1 Si"}, "after": {"eV_against_the_top_on_the_structures_mesh": -0.04, "parting_C1–N3_Å": 2.81, "bonded": "C to 1 Mo and 1 Si; N to 1 Mo and 1 Si"}}, "at_the_top": {"bonds_to_the_slab_Å": {"C1–Si(s)": [1.86], "C1–Mo(s)": [2.07], "N3–Si(s)": [1.73], "N3–Mo(s)": [2.24]}, "own_bonds_Å": {"C1–H2": 1.09, "N3–C4": 1.44, "C4–H5": 1.11, "C4–H6": 1.1, "C4–H7": 1.1}, "bader_charge_e": -2.04, "bader_charges_e": {"C1": -1.01, "H2": 0.07, "N3": -1.46, "C4": 0.35, "H5": 0.01, "H6": 0.0, "H7": 0.01}, "work_function_eV": {"clean": 5.07, "with_it": 4.64}, "d_band_centre_of_the_bonded_atoms_when_clean_eV": -0.19, "largest_move_of_a_slab_atom_Å": 0.45, "wavenumbers_cm-1": "223i 158 196 272 296 327 495 550 586 732 823 1051 1090 1118 1379 1415 1423 2847 2909 2946 3056", "structure_Å": "C1 0.00 0.00 0.53; H2 0.39 -0.03 1.55; N3 1.01 -2.15 0.36; C4 1.54 -2.32 1.69; H5 2.23 -3.20 1.76; H6 2.12 -1.44 1.99; H7 0.73 -2.47 2.42; Mo(s) 0.75 0.94 -1.15; Si(s) -1.73 -0.54 0.09; Mo(s) 2.13 -1.89 -1.56; Si(s) -0.12 -3.13 -0.50"}}, "run_times": ["a search for a fragment's poses with the learned potential PET-MAD (67 atoms): 382 s on 16 vCPUs (Intel Xeon).", "a search for a step's saddles with the learned potential PET-MAD (67 atoms): 1,061 s on 16 vCPUs (Intel Xeon).", "rev-vdW-DF2 search for a saddle and its ends in our DFT code, with the learned potential PET-MAD choosing the steps, 2 runs (67 atoms): 281 to 338 s each on 16 vCPUs (AMD EPYC, Intel Xeon).", "rev-vdW-DF2 relaxation of a slab in our DFT code (60 atoms): 35 s on 16 vCPUs (Intel Xeon).", "rev-vdW-DF2 single point on a slab in our DFT code, with a search for lower electronic states, 3 runs (60 to 67 atoms): 17 to 249 s each on 16 vCPUs (AMD EPYC, Intel Xeon).", "r²SCAN+rVV10 single point on a slab in our DFT code, with a search for lower electronic states, 2 runs (60 to 67 atoms): 61 to 187 s each on 16 vCPUs (AMD EPYC, Intel Xeon).", "optB88-vdW single point on a slab in our DFT code, with a search for lower electronic states, 2 runs (60 to 67 atoms): 29 to 101 s each on 16 vCPUs (AMD EPYC, Intel Xeon).", "RPBE single point on a slab in our DFT code, with a search for lower electronic states, 2 runs (60 to 67 atoms): 20 to 34 s each on 16 vCPUs (AMD EPYC, Intel Xeon).", "searches for saddles and their ends with a learned potential, and not DFT (67 atoms): 16 s on one shared H100.", "rev-vdW-DF2 force constants of an adsorbate by finite differences in our DFT code, 2 runs (67 atoms): 136 to 530 s each on 16 vCPUs (AMD EPYC, Intel Xeon)."]}